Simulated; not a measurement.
{"formula": "HgAl2S4", "space_group": "I-4", "property": "Seebeck coefficient against doping and temperature", "of": {"carriers": "electrons"}, "method": {"name": "Boltzmann equation at a constant relaxation time, on HSE06's bands with spin–orbit coupling, as our own script fitted them to its levels and r²SCAN's", "program": "The DFT code and BoltzTraP2 26.3.1", "known_error": "In our only tests with gaps over 1 eV in r²SCAN, on three oxides and TiCoSb, whose gaps reach 2.2 eV, it fell short of all 14 measured coefficients, typically by a third."}, "notes": ["BoltzTraP2 interpolated the bands from 342 k-points that symmetry leaves distinct, and misses further points near the edges by about 1 meV.", "Each mass is that of one parabolic band with as many electrons and the same conductivity or Seebeck coefficient.", "The values without an axis are for grains of all orientations side by side.", "While one sign of carrier conducts, the coefficient depends on how the relaxation time changes with energy, and not on its length. The second set of values has scattering in proportion to the density of states, which in doped crystals missed measurements by more, nearly always falling short, and sometimes had the wrong sign.", "Doping only moves the Fermi level in the static crystal's bands, which is crude at 10²¹ per cm³. Phonon drag and polarons are left out, and whether the crystal can be so doped or so heated isn't calculated.", "The remaining notes are on the crystal's structure and ground state.", "The gap in r²SCAN is typically 20 to 30% too narrow, by our tests."], "caution": "Some of these results are doubtful; see the notes after them.", "values": {"net_doping_per_cm3": [1e+18, 1e+19, 1e+20, 1e+21], "seebeck_coefficient_microvolt_per_K": {"300 K": [-330, -149, -41, null], "600 K": [-421, -230, -81, null], "900 K": [-478, -284, -121, null]}, "seebeck_coefficient_with_scattering_by_density_of_states_microvolt_per_K": {"300 K": [-278, -108, -19, null], "600 K": [-367, -179, -40, null], "900 K": [-418, -225, -62, null]}, "seebeck_coefficient_by_axis_microvolt_per_K": {"a": {"300 K": [-330, -149, -42, null], "600 K": [-421, -230, -82, null], "900 K": [-480, -285, -124, null]}, "c": {"300 K": [-329, -148, -40, null], "600 K": [-419, -228, -78, null], "900 K": [-474, -280, -113, null]}}, "conductivity_over_relaxation_time_1e18_per_ohm_m_s": {"300 K": [0.1, 0.98, 8.3, null], "600 K": [0.094, 0.93, 8.1, null], "900 K": [0.088, 0.87, 7.7, null]}, "conductivity_over_relaxation_time_by_axis_1e18_per_ohm_m_s": {"a": {"300 K": [0.12, 1.1, 9.6, null], "600 K": [0.11, 1.1, 9.4, null], "900 K": [0.1, 1.0, 9.0, null]}, "c": {"300 K": [0.07, 0.68, 5.7, null], "600 K": [0.065, 0.64, 5.5, null], "900 K": [0.06, 0.59, 5.1, null]}}, "fermi_level_above_the_conduction_band_bottom_eV": {"300 K": [-0.03, 0.05, 0.25, null], "600 K": [-0.12, 0.01, 0.24, null], "900 K": [-0.24, -0.05, 0.22, null]}, "conductivity_mass_in_electron_masses": {"300 K": [0.28, 0.29, 0.34, null], "600 K": [0.3, 0.3, 0.35, null], "900 K": [0.32, 0.32, 0.37, null]}, "seebeck_mass_in_electron_masses": {"300 K": [0.28, 0.28, 0.3, null], "600 K": [0.28, 0.29, 0.3, null], "900 K": [0.3, 0.3, 0.33, null]}, "highest_power_factor_over_relaxation_time_1e10_W_per_m_K2_s": {"300 K": 2.2, "600 K": 6.7, "900 K": 16}, "doping_at_that_power_factor_per_cm3": {"300 K": 1e+19, "600 K": 4e+20, "900 K": 4e+20}, "seebeck_coefficient_at_that_power_factor_microvolt_per_K": {"300 K": -131, "600 K": -54, "900 K": -82}, "with_a_coefficient_of_at_least_100_microvolt_per_K": {"highest_power_factor_over_relaxation_time_1e10_W_per_m_K2_s": {"600 K": 6.0, "900 K": 12}, "doping_at_that_power_factor_per_cm3": {"600 K": 4e+19, "900 K": 2e+20}, "seebeck_coefficient_at_that_power_factor_microvolt_per_K": {"600 K": -135, "900 K": -101}}, "gap_of_these_bands_eV": 3.12}, "structure": {"cell": {"a": 5.581, "c": 10.233}, "sites": [["Hg", "2a", 0, 0, 0], ["Al", "2b", 0, 0, 0.5], ["Al", "2c", 0, 0.5, 0.25], ["S", "8g", 0.2331, 0.2199, 0.6352]], "relaxed_in": "r²SCAN", "starting_structure": "a measured one from the Crystallography Open Database"}, "ground_state": {"method": "r²SCAN", "program": "dft", "energy_above_hull_meV_per_atom": 0, "magnetic_order": "none"}, "notes_on_the_results": {"notes": ["The bands are r²SCAN's, corrected by a fit to HSE06's own levels at 56 k-points. Near the edges the fit misses a point that is left out of it by about 3 meV, on average.", "The bands have a gap of 3.12 eV, against a gap of 2.48 eV in r²SCAN with spin–orbit coupling.", "Within 0.3 eV of their bottom, the conduction bands have minima at Γ (one valley).", "A null Seebeck coefficient at one doping is where the Fermi level would lie over 0.5 eV beyond the gap, which wasn't calculated.", "The highest power factor is sought among the dopings of 10¹⁷ to 10²¹ per cm³ that give the coefficient the carriers' own sign, and leave the Fermi level within 0.5 eV of the gap. At 600 and 900 K it is still rising at one of those limits. At 600 and 900 K its coefficient is under 100 μV/K in size, so the carriers' own conduction of heat would leave a poor thermoelectric."]}, "run_times": {"this_property": ["r²SCAN+SOC single point with band energies, 4 runs (7 atoms, 4×4×4 k-mesh): from 5 s (bands at 24 k-points) to 19 s (bands at 223 k-points) on 16 vCPUs (AMD EPYC), summing to 41 s.", "r²SCAN+SOC single point with band energies, 2 runs (7 atoms, 4×4×4 k-mesh): 10 s (bands at 8 k-points) and 16 s (bands at 16 k-points) on 4 vCPUs (AMD EPYC).", "Gaussian-process model of a hybrid's correction to the bands, 3 runs: 2 to 3 s each on 4 vCPUs (AMD EPYC), summing to 7 s.", "HSE06+SOC single point with band energies, 2 runs (7 atoms, 32 k-points, light settings): 50 s (bands at 20 k-points) and 79 s (bands at 28 k-points) on 16 vCPUs (AMD EPYC).", "BoltzTraP2, band interpolation and Boltzmann transport (7 atoms, 12 bands, 342 irreducible k-points): 7 s on 4 vCPUs (AMD EPYC).", "BoltzTraP2, band interpolation and search for valleys (7 atoms, 12 bands, 342 irreducible k-points): 5 s on 4 vCPUs (AMD EPYC).", "Together these used 48 vCPU-minutes."]}}